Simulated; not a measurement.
{"formula": "PtRh5Te12", "space_group": "C2/m", "property": "electric field gradients and quadrupole couplings", "method": {"name": "r²SCAN+rVV10", "program": "dft", "known_error": "These runs use's own PAW data, which differ from the ground state's."}, "notes": ["The gradients are for atoms at rest. Vzz is the tensor's principal value of largest size. A site's number counts its element's sites in the structure's order.", "Spin–orbit coupling is left out, which can move the gradients at and beside Pt and Te. In our tests it moved some heavy elements' by next to nothing, and Bi's in Bi₂Se₃ by over half.", "We haven't compared a gradient at Pt with measurement, so the known error doesn't cover it."], "caution": "Some of these results are doubtful; see the notes after them.", "values": {"sites": {"Pt": {"Vzz_1e21_V_per_m2": 4.61, "asymmetry": 0.03, "Vzz_axis": "at 58° to its shortest bond (to Te)"}, "Rh1": {"Vzz_1e21_V_per_m2": 2.6, "asymmetry": 0.18}, "Rh2": {"Vzz_1e21_V_per_m2": 2.79, "asymmetry": 0.03}, "Rh3": {"Vzz_1e21_V_per_m2": 2.6, "asymmetry": 0.15}, "Te1": {"Vzz_1e21_V_per_m2": null}, "Te2": {"Vzz_1e21_V_per_m2": 14.9, "asymmetry": 0.16}, "Te3": {"Vzz_1e21_V_per_m2": 14.9, "asymmetry": 0.18}, "Te4": {"Vzz_1e21_V_per_m2": -2.1, "asymmetry": 0.21}}}, "structure": {"cell": {"a": 6.749, "b": 11.705, "c": 11.672, "beta": 101.06}, "sites": [["Pt", "2a", 0, 0, 0], ["Rh", "2d", 0, 0.5, 0.5], ["Rh", "4g", 0, 0.3333, 0], ["Rh", "4h", 0, 0.1671, 0.5], ["Te", "4i", 0.2068, 0, 0.6218], ["Te", "4i", 0.3789, 0, 0.1227], ["Te", "8j", 0.1282, 0.169, 0.8773], ["Te", "8j", 0.2068, 0.3333, 0.6219]], "relaxed_in": "r²SCAN+rVV10", "starting_structure": "a calculated one from the Alexandria database"}, "ground_state": {"method": "r²SCAN+rVV10", "program": "dft", "energy_above_hull_meV_per_atom": 57, "magnetic_order": "none"}, "notes_on_the_results": {"notes": ["In 10²¹ V/m², Vzz comes out as −1.72 (asymmetry 0.27) at Te1. That isn't given as a value, since it changes much with the k-points.", "At Pt, a coarser mesh of k-points changes the gradient by 9%.", "By Löwdin's projections in the DFT code, Pt's d orbitals hold 8.91 electrons, and dxy + dx²−y² − (dxz + dyz)/2 − dz² is 0.00, with z along the axis of Vzz. These counts move charge from anions to cations, so they compare only between sites with like neighbours, and to about 0.03 electron. A positive imbalance makes Vzz more positive, but uneven p orbitals, which aren't counted, often outweigh it.", "The gradient at Pt is what is left of large parts that cancel.", "At Rh1, Rh2, Rh3, Te2, Te3 and Te4, a coarser mesh of k-points may change the gradient by up to a quarter, or by 0.04 × 10²¹ V/m² where it is small."]}, "run_times": {"this_property": ["r²SCAN+rVV10 single point with electric field gradients (18 atoms, 480 k-points): 67 s on 16 vCPUs (Intel Xeon).", "r²SCAN+rVV10 single point with electric field gradients on a coarser k-mesh as a check (18 atoms, 245 k-points): 38 s on 16 vCPUs (Intel Xeon).", "r²SCAN+rVV10 single point (18 atoms, 216 k-points): 3.4 min on 16 vCPUs (Intel Xeon).", "Together these used 82 vCPU-minutes."]}}